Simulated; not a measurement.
{"step": "AlBr2I* → AlBrI* + Br*", "face": "γ-TiAl(110)", "about": "Part of a network of reactions for the thermal atomic layer deposition of TiAl on itself. The slab was cut from the crystal at rev-vdW-DF2's lattice (a = 2.808, c = 4.064 Å), and is 8.4 Å thick, with its lowest 57% of atoms held and Al outermost. Its indices are those of the usual four-atom cell, whose a is √2 times that one. In rev-vdW-DF2 it had the lowest surface energy, by only 1 to 3%, of 8 endings of 5 low-index faces that aren't polar, each in its smallest cell, at chemical potentials midway between those of the film's equilibria with its two neighbouring solids. In rev-vdW-DF2's tests of this slab with Cl, CO and an adatom, a finer k-mesh than the energies' moved an energy of adsorption by up to 0.02 eV (1.3%), a wider cell (where the site was the same) by 0.02 eV (1.4%), and more held layers by 0.09 eV (6.0%), where the percentages are of those energies' mean size. The film is taken to be this form of the crystal, though it may grow in another, or be amorphous. The clean slab has no moment in rev-vdW-DF2, but r²SCAN+rVV10 has a magnetic state that is 5 meV an atom lower, which isn't used.", "method": "Plane-wave PAW DFT in our DFT code. rev-vdW-DF2 made the structures and vibrations, from starts that learned potentials proposed, and r²SCAN+rVV10, optB88-vdW and RPBE are single points on those structures. optB88-vdW is close kin to rev-vdW-DF2, so their agreement shows little, and RPBE has no dispersion, so it binds large fragments too weakly. A star marks what is adsorbed. Each fragment is alone in its cell on a clean face, where a film that grows is crowded and rough. Energies are electronic, with no zero-point energy unless they say so. The slab is Al48Ti36, with its lowest 48 atoms held, in a cell of 1.37 nm² by 25 Å, with a dipole correction. Its k-mesh is 2×2 shifted for structures and 3×3 for energies, which are extrapolated from a Gaussian smearing of 0.2 eV. Each energy had a search for lower electronic states. rev-vdW-DF2's also tested for a magnet, and the other methods have spin only where it found one. Wavenumbers are with the slab held still, so by the reduced mass the stretch of a bond to one of its atoms is too low, by up to about half where that atom is much the lighter. Reactants and products are each at their lowest found, and apart, from runs that aren't among those timed here. Free molecules and solids were relaxed in rev-vdW-DF2 too, in cells and meshes of their own, and each method has one cutoff for them and the slab. Atoms count as bonded within 1.22 times the sum of their covalent radii plus 0.1 Å, and hollows of different stacking aren't told apart.", "search": "The learned potential PET-MAD began 18 scans and 40 guesses with the bonds half made, and refined the lowest, which it also tried at 24 other places. Another learned potential climbed from 32 copies of the lowest tops. DFT tried 2 of the lowest paths, and a lower one may exist. Moves between sites and conformers are taken to be faster than the step. One calculator jumped between all these structures, which is the likely cause of any warning on its trajectory's energy.", "known_errors": ["Against 15 barriers of small molecules on Ru, Rh, Ir and NiAl, derived from measurements (three are those of functionals that match molecular beams, one of them RPBE), the mean absolute error was 0.41 eV (46% of the mean size) in rev-vdW-DF2, 0.50 (55%) in r²SCAN+rVV10, 0.35 (39%) in optB88-vdW and 0.16 (18%) in RPBE. On average rev-vdW-DF2 put the 7 from the gas 0.56 eV (77%) too low, the 5 splittings on the surface 0.29 eV (31%) too low and the 3 recombinations 0.28 eV (22%) too high. In rev-vdW-DF2, 29 differences between them of over 0.2 eV (0.87 on average) were 58% off, and 86% had the right sign. So rev-vdW-DF2 missed our pass mark (0.2 eV and 25%, with differences under 50% off and 85% right in sign). RPBE met it. Trends between faces are barely tested. No measured case had a halogen, a precursor or a large ligand, or was on Mo or a silicide.", "In all 26 whole reactions that were checked against tabulated enthalpies (of metal halides, carbonyls and RuO₄), all four methods put the way from the gaseous precursor to the film too far uphill, by a mean 1.6 to 1.9 eV a molecule (47% to 57% of the mean size). Their spread doesn't show this error, and how it's shared among the steps is unknown.", "A random 162 steps were searched again on PET-MAD alone, about three times as hard and from another seed. In rev-vdW-DF2 its top was over 0.1 eV lower (about 14% of a typical barrier) in 24, and that much higher in 11. Only 10 of the lower ones were converged saddles that lead to the products, and those were at most 0.5 eV lower.", "As a test of the program alone, VASP made r²SCAN+rVV10 single points on the same structures for 1099 steps of smaller fragments without spin. Its barriers differed from our DFT code's by a mean 0.004 eV (0.6% of their mean size), and by at most 0.03."], "outcome": "The top is a saddle that was converged on DFT's forces, with a negative curvature along its mode. DFT relaxations from its two sides gave the structures before and after it. Those could stop at 0.05 eV/Å, so either may be a shelf and no true minimum.", "top_above_the_reactants_eV": {"rev-vdW-DF2": 0.07, "r²SCAN+rVV10": 0.1, "optB88-vdW": 0.07, "RPBE": 0.08, "range": "0.03 eV, of values near zero (0.03 eV without RPBE)"}, "top_above_the_free_molecule_eV": {"rev-vdW-DF2": -2.12, "r²SCAN+rVV10": -2.21, "optB88-vdW": -2.09, "RPBE": -1.2, "range": "1.01 eV, 53% of their mean size (0.12 eV without RPBE)", "signs": "agree"}, "reaction_energy_eV": {"rev-vdW-DF2": 0.02, "r²SCAN+rVV10": 0.04, "optB88-vdW": 0.02, "RPBE": -0.05, "range": "0.09 eV, of values near zero (0.02 eV without RPBE)", "signs": "differ, but only by RPBE's"}, "rates": {"about": "By transition-state theory, at kT/h over the highest in free energy of the top and the two sides, with no tunnelling, diffusion or count of equivalent paths. Where two fragments meet, a constant is per site, and is to be multiplied by both coverages. The adsorbate's atoms vibrate harmonically on a rigid slab, with imaginary modes and those under 50 cm⁻¹ raised to that, which understates the entropy of what is loosely bound.", "°C": [200, 300, 400], "forward": {"rev-vdW-DF2_zero_point_change_to_the_top_eV": -0.01, "rev-vdW-DF2_prefactor_over_the_top_at_300_°C_per_s": "2.9e+12", "log10_rate_constant_per_s": {"rev-vdW-DF2": [11.8, 11.9, 12.0], "r²SCAN+rVV10": [11.5, 11.7, 11.8], "optB88-vdW": [11.8, 11.9, 12.0], "RPBE": [11.7, 11.8, 11.9], "range": [0.3, 0.2, 0.2], "range_without_RPBE": [0.3, 0.2, 0.2]}}, "backward": {"rev-vdW-DF2_zero_point_change_to_the_top_eV": 0.0, "rev-vdW-DF2_prefactor_over_the_top_at_300_°C_per_s": "1.5e+12", "log10_rate_constant_per_s": {"rev-vdW-DF2": [11.7, 11.8, 11.8], "r²SCAN+rVV10": [11.6, 11.7, 11.8], "optB88-vdW": [11.7, 11.8, 11.8], "RPBE": [10.9, 11.1, 11.3], "range": [0.8, 0.7, 0.5], "range_without_RPBE": [0.1, 0.1, 0.0]}}, "from_the_gas": {"about": "Of an ideal gas that is trapped at every collision, and then either leaves or takes this step, on 15 sites a nm².", "collisions_per_site_and_s_at_10_Pa": [4600.0, 4100.0, 3800.0], "log10_chance_per_collision": {"rev-vdW-DF2": [0.0, 0.0, 0.0], "r²SCAN+rVV10": [0.0, 0.0, 0.0], "optB88-vdW": [0.0, 0.0, 0.0], "RPBE": [0.0, 0.0, 0.0], "range": [0.0, 0.0, 0.0], "range_without_RPBE": [0.0, 0.0, 0.0]}}}, "in_rev-vdW-DF2": {"apart": {"AlBr2I*": "Al to 4 Al and 1 Ti; Br to 1 Al (×2); I to 1 Al", "AlBrI*": "Al to 4 Al and 1 Ti; Br to 1 Al; I to 1 Al", "Br*": "Br to 2 Al"}, "along_the_path": {"before": {"eV_against_the_top_on_the_structures_mesh": -0.07, "parting_Al1–Br2_Å": 2.58, "bonded": "Al to 4 Al and 1 Ti; Br to 1 Al (×2); I to 1 Al"}, "top": {"eV_against_the_top_on_the_structures_mesh": 0.0, "parting_Al1–Br2_Å": 3.06, "bonded": "Al to 4 Al and 1 Ti; Br to 1 Al (×2); I to 1 Al"}, "after": {"eV_against_the_top_on_the_structures_mesh": -0.08, "parting_Al1–Br2_Å": 3.73, "bonded": "Al to 4 Al and 1 Ti; Br to 2 Al; Br to 1 Al; I to 1 Al"}}, "at_the_top": {"bonds_to_the_slab_Å": {"Al1–Ti(s)": [2.6], "Al1–Al(s)": [2.81, 2.86, 2.86, 2.94], "Br2–Al(s)": [2.49], "Br3–Al(s)": [2.7], "I4–Al(s)": [2.96]}, "own_bonds_Å": {"Al1–Br3": 2.45, "Al1–I4": 2.65}, "bader_charge_e": -1.42, "bader_charges_e": {"Al1": 0.83, "Br2": -0.76, "Br3": -0.8, "I4": -0.69}, "work_function_eV": {"clean": 4.29, "with_it": 4.73}, "d_band_centre_of_the_bonded_atoms_when_clean_eV": 1.13, "largest_move_of_a_slab_atom_Å": 0.15, "wavenumbers_cm-1": "45i 24 34 47 59 76 87 106 127 156 306 311", "structure_Å": "Al1 0.00 0.00 1.36; Br2 -1.86 -2.19 2.38; Br3 -1.38 1.50 2.72; I4 1.90 -0.86 3.00; Ti(s) 0.03 0.08 -1.24; Al(s) -2.12 -1.32 0.07; Al(s) 2.19 -1.32 0.09; Al(s) -2.08 1.51 0.11; Al(s) 2.13 1.49 -0.02"}}, "notes": ["No barrier was sought between the gas and its adsorbed state."], "run_times": ["a search for a fragment's poses with the learned potential PET-MAD (88 atoms): 545 s on 16 vCPUs (AMD EPYC).", "a search for a step's saddles with the learned potential PET-MAD (88 atoms): 972 s on 16 vCPUs (AMD EPYC).", "rev-vdW-DF2 search for a saddle and its ends in our DFT code, with the learned potential PET-MAD choosing the steps, 2 runs (88 atoms): 337 to 667 s each on 16 vCPUs (AMD EPYC, Intel Xeon).", "rev-vdW-DF2 relaxation of a slab in our DFT code (84 atoms): 24 s on 16 vCPUs (AMD EPYC).", "rev-vdW-DF2 single point on a slab in our DFT code, with a search for lower electronic states, 3 runs (84 to 88 atoms): 22 to 260 s each on 16 vCPUs (AMD EPYC).", "r²SCAN+rVV10 single point on a slab in our DFT code, with a search for lower electronic states, 2 runs (84 to 88 atoms): 85 to 229 s each on 16 vCPUs (AMD EPYC).", "optB88-vdW single point on a slab in our DFT code, with a search for lower electronic states, 2 runs (84 to 88 atoms): 35 to 55 s each on 16 vCPUs (AMD EPYC, Intel Xeon).", "RPBE single point on a slab in our DFT code, with a search for lower electronic states, 2 runs (84 to 88 atoms): 26 to 56 s each on 16 vCPUs (AMD EPYC, Intel Xeon).", "searches for saddles and their ends with a learned potential, and not DFT (88 atoms): 18 s on one shared H100.", "rev-vdW-DF2 force constants of an adsorbate by finite differences in our DFT code (88 atoms): 473 s on 16 vCPUs (AMD EPYC)."]}